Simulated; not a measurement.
{"material": "In(101) on In₂O₃(11−20) (corundum structure)", "family": "metal films on oxides and halides", "design": {"metal": "In(101)", "substrate": "rh-In2O3(11-20)"}, "interface": "In(101) on In₂O₃(11−20) (corundum structure)", "metal_structure": "body-centred tetragonal", "model": "A clean film on a clean face, at 0 K. It is strained to a common cell with at least six of its atoms to a layer, and never to a smaller one or a multiple of that, even where the two lattices match, so it usually meets the face at many different sites. The work of adhesion is the work to part them, or twice the metal's surface energy if that is less. The contact angle follows from it by the Young–Dupré equation.", "method": "r²SCAN+rVV10 with PAW at 450 eV, in the DFT code. The learned potential PET-MAD searched for the face's reconstruction and the film's placing, and DFT relaxed the lowest that it found, with the ceramic's lower half held and the film's outer layers rigid. There is no dipole correction. Each material's crystal and surface energy, and an insulator's band edges, were calculated once beforehand, and aren't among this design's timed runs.", "check_against_measurements": {"summary": "The work of adhesion was compared with published wetting, mostly read at second hand (Harding 1970, Ogino 1973, Li 1992, Gladkikh 2015, and others). Nearly all is of liquid drops, whose works were divided by 0.78, the median ratio of the liquids' measured tensions to the calculated surface energies. On 46 pairs, changes were 0.73 J/m² off, against 0.84 for predicting none, but changes of substrate alone were no better than predicting none, and Fe, Co and Ni on silica came out about 1 J/m² too low. So the least change is supported only for a change of metal. A single contact angle, fitted to all pairs, does better, at 0.60. Pairs that reacted in the laboratory were left out, though some are allowed here, such as Ti on MgO. The angle was not scored, and the height and the barrier are unchecked. Three pairs that were found later, on Y₂O₃ and BaTiO₃, were missed by 0.4 to 0.6 J/m², and leave those figures nearly as they are. Only 16 of the listed crystals were compared, so the rest are unchecked, as are films of Sb, Bi and compounds.", "properties": {"work of adhesion": {"bar": "missed, with an error in a change of 0.73 J/m² where at most 0.45 was allowed, and 73% of signs right where 80% were needed", "least_change_taken_as_resolved": "0.8 J/m²"}}, "failed": {"a work of adhesion's change between two substrates": "an error in a change of 0.68 J/m², against a bar of 0.45 and 0.60 for predicting no change"}}, "warnings": ["A barrier below about 1 eV may be no barrier at all, since r²SCAN's Fermi level stops near its own conduction edge, which lies up to 0.8 eV below HSE06's."], "caution": "Some of these results are doubtful; see the notes after them.", "work_of_adhesion_J_per_m2": 1.03, "work_to_part_J_per_m2": 1.14, "work_to_part_before_sides_relax_J_per_m2": 1.59, "work_to_part_by_PET_MAD_J_per_m2": 0.81, "given_back_as_sides_relax_J_per_m2": {"film": 0.14, "ceramic": 0.31}, "contact_angle_degrees": 0, "metal_surface_energy_J_per_m2": 0.52, "ceramic_surface_energy_mean_of_both_faces_J_per_m2": 1.7, "first_layer_above_highest_ceramic_atom_angstrom": 2.17, "first_layer_to_nearest_ceramic_atom": {"In–O": {"least_angstrom": 2.18, "mean_angstrom": 2.82, "film_atoms": 10, "film_atoms_near_the_least": 6, "near_means_within_angstrom": 0.35}, "In–In": {"least_angstrom": 2.95, "mean_angstrom": 3.55, "film_atoms": 10, "film_atoms_near_the_least": 2, "near_means_within_angstrom": 0.35}}, "in_the_top_angstrom_of_a_cell_of_the_bare_face": "3 O and 4 In", "area_angstrom2": 92.0, "film_principal_strains": [0.0185, -0.0496], "angle_as_laid_between_film_shortest_in_plane_bond_and_face_shortest_repeat_degrees": 86.1, "k_mesh": [5, 2, 1], "electron_barrier_with_HSE06_edges_eV": -0.68, "ceramic_HSE06_gap_on_its_mesh_eV": 2.8, "barrier_range_over_the_middle_atoms_eV": 0.67, "barrier_definition": "The bulk's HSE06 conduction edge, lined up on the electrostatic potential at the slab's middle atoms, less the slab's r²SCAN+rVV10 Fermi level. The range is the span of those atoms' line-ups. That span is between single sites of a thin, relaxed slab, and isn't the mean's error. In 173 test designs the innermost atoms alone moved the mean by at most about 0.25 eV.", "bulk_HSE06_and_r2SCAN_edges_seconds_on_16_CPUs": 55, "structure_relaxed_by_PET_MAD": {"cell_angstrom": [[0.397, 5.765, 0.0], [-15.951, 0.0, 0.0], [0.0, 0.0, 29.258]], "elements": ["O", "O", "O", "O", "O", "O", "In", "In", "In", "In", "In", "In", "In", "In", "O", "O", "O", "O", "O", "O", "O", "O", "O", "O", "O", "O", "In", "In", "In", "In", "In", "In", "In", "In", "O", "O", "O", "O", "O", "O", "O", "O", "O", "O", "O", "O", "In", "In", "In", "In", "In", "In", "In", "In", "O", "O", "O", "O", "O", "O", "In", "In", "In", "In", "In", "In", "In", "In", "In", "In", "In", "In", "In", "In", "In", "In", "In", "In", "In", "In", "In", "In", "In", "In", "In", "In", "In", "In", "In", "In", "In", "In", "In", "In", "In", "In", "In", "In", "In", "In"], "positions_angstrom": [[-2.66, 5.707, 5.5], [-10.635, 5.707, 5.5], [-4.689, 2.638, 5.596], [-12.664, 2.638, 5.596], [-7.332, 3.884, 5.654], [-15.307, 3.884, 5.654], [-2.963, 1.767, 6.477], [-10.938, 1.767, 6.477], [-0.889, 4.919, 6.415], [-8.864, 4.919, 6.415], [-4.387, 4.58, 6.22], [-12.362, 4.58, 6.22], [-6.691, 2.103, 6.447], [-14.667, 2.103, 6.447], [-2.661, 3.71, 7.247], [-10.637, 3.71, 7.247], [-0.776, 1.328, 6.888], [-8.752, 1.328, 6.888], [-5.852, 0.238, 7.271], [-13.828, 0.238, 7.271], [-5.773, 2.942, 8.182], [-13.748, 2.942, 8.182], [-0.498, 4.892, 8.562], [-8.474, 4.892, 8.562], [-3.111, 0.86, 8.458], [-11.086, 0.86, 8.458], [-6.526, 4.527, 9.194], [-14.502, 4.527, 9.194], [-5.04, 1.238, 9.194], [-13.016, 1.238, 9.194], [-1.052, 1.238, 9.194], [-9.028, 1.238, 9.194], [-2.538, 4.527, 9.194], [-10.514, 4.527, 9.194], [-7.082, 0.891, 9.868], [-15.05, 0.897, 9.858], [-4.466, 4.892, 9.992], [-12.434, 4.859, 9.992], [-1.801, 2.823, 10.363], [-9.673, 2.864, 10.244], [-1.653, 5.606, 10.969], [-9.657, 5.596, 11.07], [-4.902, 1.987, 11.167], [-12.825, 1.819, 11.293], [-6.774, 4.467, 11.517], [-14.758, 4.334, 11.4], [-3.115, 1.15, 12.106], [-11.147, 0.964, 12.476], [-0.858, 3.808, 12.052], [-8.838, 3.778, 11.932], [-4.677, 3.937, 11.902], [-12.639, 3.828, 11.857], [-6.672, 0.822, 11.948], [-14.722, 0.712, 11.937], [-3.055, 3.045, 12.969], [-10.83, 3.15, 12.834], [-0.16, 1.9, 12.825], [-7.899, 2.128, 12.926], [-4.886, 0.013, 12.938], [-13.144, -0.198, 13.064], [-16.989, 5.028, 14.758], [-15.812, 7.773, 15.017], [-20.009, 5.881, 15.192], [-18.782, 8.647, 15.254], [-23.181, 8.032, 15.096], [-22.37, 10.791, 15.621], [-25.565, 5.962, 15.091], [-26.222, 8.934, 15.108], [-12.947, 5.535, 15.274], [-29.056, 8.436, 15.946], [-16.327, 5.42, 17.686], [-14.716, 8.322, 18.464], [-19.447, 5.283, 18.399], [-17.78, 8.151, 18.394], [-22.712, 5.289, 18.526], [-20.929, 8.122, 17.806], [-25.988, 5.289, 18.067], [-24.123, 8.19, 18.309], [-29.204, 5.39, 18.423], [-27.266, 8.191, 18.419], [-16.217, 7.206, 21.059], [-14.423, 10.088, 21.059], [-19.407, 7.206, 21.059], [-17.613, 10.088, 21.059], [-22.597, 7.206, 21.059], [-20.803, 10.088, 21.059], [-25.787, 7.206, 21.059], [-23.994, 10.088, 21.059], [-28.978, 7.206, 21.059], [-27.184, 10.088, 21.059], [-17.891, 6.058, 23.758], [-16.097, 8.94, 23.758], [-21.081, 6.058, 23.758], [-19.287, 8.94, 23.758], [-24.271, 6.058, 23.758], [-22.478, 8.94, 23.758], [-27.462, 6.058, 23.758], [-25.668, 8.94, 23.758], [-14.701, 6.058, 23.758], [-28.858, 8.94, 23.758]]}, "structure_relaxed_by_DFT": {"cell_angstrom": [[0.397, 5.765, 0.0], [-15.951, 0.0, 0.0], [0.0, 0.0, 29.258]], "elements": ["O", "O", "O", "O", "O", "O", "In", "In", "In", "In", "In", "In", "In", "In", "O", "O", "O", "O", "O", "O", "O", "O", "O", "O", "O", "O", "In", "In", "In", "In", "In", "In", "In", "In", "O", "O", "O", "O", "O", "O", "O", "O", "O", "O", "O", "O", "In", "In", "In", "In", "In", "In", "In", "In", "O", "O", "O", "O", "O", "O", "In", "In", "In", "In", "In", "In", "In", "In", "In", "In", "In", "In", "In", "In", "In", "In", "In", "In", "In", "In", "In", "In", "In", "In", "In", "In", "In", "In", "In", "In", "In", "In", "In", "In", "In", "In", "In", "In", "In", "In"], "positions_angstrom": [[-2.66, 5.707, 5.5], [-10.635, 5.707, 5.5], [-4.689, 2.638, 5.596], [-12.664, 2.638, 5.596], [-7.332, 3.884, 5.654], [-15.307, 3.884, 5.654], [-2.963, 1.767, 6.477], [-10.938, 1.767, 6.477], [-0.889, 4.919, 6.415], [-8.864, 4.919, 6.415], [-4.387, 4.58, 6.22], [-12.362, 4.58, 6.22], [-6.691, 2.103, 6.447], [-14.667, 2.103, 6.447], [-2.661, 3.71, 7.247], [-10.637, 3.71, 7.247], [-0.776, 1.328, 6.888], [-8.752, 1.328, 6.888], [-5.852, 0.238, 7.271], [-13.828, 0.238, 7.271], [-5.773, 2.942, 8.182], [-13.748, 2.942, 8.182], [-0.498, 4.892, 8.562], [-8.474, 4.892, 8.562], [-3.111, 0.86, 8.458], [-11.086, 0.86, 8.458], [-6.526, 4.527, 9.194], [-14.502, 4.527, 9.194], [-5.04, 1.238, 9.194], [-13.016, 1.238, 9.194], [-1.052, 1.238, 9.194], [-9.028, 1.238, 9.194], [-2.538, 4.527, 9.194], [-10.514, 4.527, 9.194], [-7.077, 0.893, 9.853], [-15.05, 0.896, 9.847], [-4.464, 4.885, 9.983], [-12.435, 4.856, 9.98], [-1.79, 2.833, 10.335], [-9.676, 2.866, 10.23], [-1.654, 5.624, 10.962], [-9.642, 5.618, 11.019], [-4.886, 1.975, 11.163], [-12.83, 1.826, 11.274], [-6.779, 4.46, 11.498], [-14.768, 4.334, 11.389], [-3.118, 1.136, 12.138], [-11.132, 0.981, 12.425], [-0.868, 3.821, 12.034], [-8.845, 3.795, 11.918], [-4.69, 3.929, 11.896], [-12.659, 3.834, 11.851], [-6.671, 0.822, 11.934], [-14.735, 0.727, 11.93], [-3.042, 3.057, 12.947], [-10.832, 3.171, 12.793], [-0.188, 1.91, 12.806], [-7.927, 2.118, 12.882], [-4.897, 0.005, 12.932], [-13.155, -0.182, 13.037], [-16.968, 5.07, 14.794], [-15.845, 7.809, 14.998], [-20.014, 5.892, 15.18], [-18.816, 8.682, 15.238], [-23.221, 7.95, 15.051], [-22.38, 10.71, 15.563], [-25.601, 5.927, 15.041], [-26.224, 8.908, 15.055], [-12.883, 5.59, 15.23], [-29.083, 8.508, 15.892], [-16.385, 5.367, 17.798], [-14.741, 8.232, 18.44], [-19.51, 5.314, 18.39], [-17.812, 8.203, 18.333], [-22.762, 5.243, 18.503], [-20.964, 8.12, 17.869], [-25.989, 5.269, 18.055], [-24.141, 8.132, 18.28], [-29.22, 5.389, 18.37], [-27.249, 8.208, 18.367], [-16.212, 7.218, 21.069], [-14.419, 10.101, 21.069], [-19.402, 7.218, 21.069], [-17.609, 10.101, 21.069], [-22.593, 7.218, 21.069], [-20.799, 10.101, 21.069], [-25.783, 7.218, 21.069], [-23.989, 10.101, 21.069], [-28.973, 7.218, 21.069], [-27.179, 10.101, 21.069], [-17.886, 6.071, 23.768], [-16.093, 8.953, 23.768], [-21.077, 6.071, 23.768], [-19.283, 8.953, 23.768], [-24.267, 6.071, 23.768], [-22.473, 8.953, 23.768], [-27.457, 6.071, 23.768], [-25.663, 8.953, 23.768], [-14.696, 6.071, 23.768], [-28.854, 8.953, 23.768]]}, "work_of_adhesion_is_capped": "The calculated work to part is larger than the metal's own work of cohesion, so the work of adhesion is the latter. The work to part is the interface's, and a margin of under about 0.1 J/m² doesn't settle which would break first.", "notes_on_the_results": {"known_limit": "The size of a negative barrier is unsure. Such a value says only that this method finds no barrier, with r²SCAN+rVV10's Fermi level above even HSE06's bulk conduction edge. Electrons can then enter the ceramic and bend its bands over 1 to 3 nm, so the value depends on the depth at which it's read, which here is the middle of a thin slab. On TiO₂ and titanates, and less so on NaTaO₃ and WO₃, a negative value may come more from the line-up than from bending, as it depends on which atoms place the edge. Which atoms place the edge correctly wasn't established.", "warnings": ["The first layer's atoms have moved sideways against one another by 1.2 Å in rms, so that layer has turned or rearranged under the rest of the film, and the results are for that structure. In PET-MAD this placing takes 0.81 J/m² to part, against a median of 0.78 for all 16."]}, "run_times": ["search of a film's placings with PET-MAD (100 atoms): 93 s on 16 vCPUs (AMD EPYC).", "r²SCAN+rVV10 relaxation of a slab, 5 runs (40 to 100 atoms): 20 to 360 s each on 16 vCPUs (AMD EPYC, Intel Xeon).", "r²SCAN+rVV10 levels of a slab (100 atoms): 68 s on 16 vCPUs (AMD EPYC)."]}